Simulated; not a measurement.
{"formula": "BaMg3TiN4", "space_group": "Cm", "property": "point defect", "of": {"defect": "C on N's site", "site": ["N", "2a", 0.62, 0, 0.3696]}, "method": {"name": "DD-RSH-CAM supercell at one k-point, with the atoms held where r²SCAN left them after a search in PBEsol, and corrected for its size", "program": "VASP 6.6.1, with our DFT code for the band gap and the permittivities, and pydefect 0.10.1 for the correction", "known_error": "Four deep acceptors' levels were 0.4 to 1.2 eV deeper than measured."}, "notes": ["VASP then ran DD-RSH-CAM on four of the defect's structures and on the perfect cell, with the atoms held. Those are the states that were stable in r²SCAN or might become so, and the hybrid hasn't tested any other charge. The valence-band top is the perfect cell's highest level, moved by r²SCAN's step from its k-point to the true top, and the gap of 3.8 eV is DD-RSH-CAM's by our DFT code. DD-RSH-CAM's share of exact exchange falls from 100% at short range to 17% at long range, which is the inverse of the crystal's electronic permittivity, and is half way between at 0.4 Å. Where a band edge is made of d levels whose shell isn't full, DD-RSH-CAM's gap can be far too wide: by 1 to 3 eV in the monoxides from MnO to NiO (Liu et al., 2020, J. Phys.: Condens. Matter 32, 015502). In our tests it is 0.7 eV too wide in TiO₂, whose shell is empty, and in LiCoO₂, whose cobalt has no moment, it is 6.5 eV where HSE06 gives 4.2.", "Each charge's spin was chosen at a k-point that splits degenerate levels, and in PBEsol unless another came close there, so a higher one may be the true one. Only the nearest neighbours are listed, so longer bonds may be left out.", "The remaining notes are on the crystal's structure and ground state.", "The gap in r²SCAN is typically 20 to 30% too narrow, by our tests."], "values": {"host_band_gap_eV": 3.79, "stable_charges": [1, 0, -1], "transition_levels": [{"charges": "+1/0", "above_valence_band_eV": 0.88, "below_conduction_band_eV": 2.92}, {"charges": "0/-1", "above_valence_band_eV": 1.56, "below_conduction_band_eV": 2.23}]}, "structure": {"cell": {"a": 11.807, "b": 3.516, "c": 8.434, "beta": 134.28}, "sites": [["Ba", "2a", 0, 0, 0], ["Mg", "2a", 0.1848, 0, 0.5553], ["Mg", "2a", 0.3748, 0, 0.1948], ["Mg", "2a", 0.651, 0, 0.8303], ["Ti", "2a", 0.8204, 0, 0.4572], ["N", "2a", 0.2541, 0, 0.8546], ["N", "2a", 0.4044, 0, 0.6183], ["N", "2a", 0.62, 0, 0.3696], ["N", "2a", 0.7781, 0, 0.1967]], "relaxed_in": "r²SCAN", "starting_structure": "a calculated one, made by putting other elements into a structure from the Materials Project or the Crystallography Open Database and relaxing it with the learned potential PET-OMat"}, "ground_state": {"method": "r²SCAN", "program": "our DFT code", "energy_above_hull_meV_per_atom": 0, "magnetic_order": "none"}, "notes_on_the_results": {"notes": ["Charges from +1 to −1 were calculated, in a supercell of 72 atoms whose images lie 11.0 Å apart. There, at one mean-value k-point, away from Γ, VASP relaxed eleven defect structures with PBEsol, and then, with r²SCAN, the best at each charge that the defect held. A relaxation stops, often at its first step in the second functional, once it is predicted to gain under 4 meV more in the first or 8 meV in the second, and that gain is counted. One that runs out of steps may have up to 50 meV left. The size correction (after Kumagai and Oba) uses a static permittivity of 14.8 to 17.2 by axis. Of three sites it is on the one that is lowest at a charge of −1, by 0.20 and 0.59 eV in PBEsol. Its other charges were started only there, and on another site its levels may differ. Of the four sites that N has, only three were calculated.", "As the Fermi level rises through the gap, the defect's charge goes from +1 to 0, then −1. (+1/0) lies 0.88 eV above the valence-band top and 2.92 eV below the conduction-band bottom. (0/−1) lies 1.56 eV above the valence-band top and 2.23 eV below the conduction-band bottom.", "Counting from the valence-band top, the study from r²SCAN's energies, in HSE06's gap of 3.3 eV, has (+1/0) at 0.54 eV; (0/−1) at 1.26 eV. That puts (+1/0) 2.78 eV and (0/−1) 2.07 eV below HSE06's conduction-band bottom.", "At a charge of −1, it has 1 Ti at 1.94 Å and 3 Mg at 2.14 to 2.18 Å, where N had 1 Ti at 1.93 Å and 3 Mg at 2.11 to 2.14 Å. At a charge of 0, with one unpaired electron and 50% of the atoms' spin on one C, it has 1 Ti at 2.04 Å, 3 Mg at 2.17 to 2.20 Å and 2 Ba at 2.96 Å, where N had 1 Ti at 1.93 Å, 3 Mg at 2.11 to 2.14 Å and 2 Ba at 2.94 Å. At a charge of +1, with two unpaired electrons and 49% of the atoms' spin on one C, it has 1 Ti at 2.12 Å, 3 Mg at 2.22 to 2.25 Å and 2 Ba at 2.98 Å, where N had 1 Ti at 1.93 Å, 3 Mg at 2.11 to 2.14 Å and 2 Ba at 2.94 Å."]}, "run_times": {"this_property": ["Our DFT code, r²SCAN DFPT permittivity and Born charges with their ground state (9 atoms, 144 k-points, further k-points of its own for the field's response): 11 s on 16 vCPUs (AMD EPYC).", "Our DFT code, RPA@r²SCAN dielectric matrix at one q-point with its ground state (9 atoms, 3 k-points, 1,125 empty bands, 150 eV screening cutoff): 12 s on 16 vCPUs (Intel Xeon).", "Our DFT code, DD-RSH-CAM single point (9 atoms, 81 k-points): 29 s on 16 vCPUs (Intel Xeon).", "Our DFT code, DD-RSH-CAM's screened stand-in single point with band energies (9 atoms, 81 k-points, bands at 8 k-points): 90 s on 16 vCPUs (Intel Xeon).", "Our DFT code, r²SCAN single point (9 atoms, 81 k-points): 16 s on 4 vCPUs (Intel Xeon).", "Our DFT code, HSE06 single point with band energies (9 atoms, 81 k-points, bands at 8 k-points): 83 s on 16 vCPUs (AMD EPYC).", "Our DFT code, r²SCAN single point with band energies (9 atoms, 192 k-points, bands at 4 k-points): 18 s on 4 vCPUs (Intel Xeon).", "Our DFT code, r²SCAN DFPT Γ-point phonons, permittivity and Born charges with their ground state (9 atoms, 144 k-points, further k-points of its own for the field's response): 22 s on 16 vCPUs (AMD EPYC).", "pydefect, finite-size charge corrections, 19 runs: 1 to 4 s each on 4 vCPUs (AMD EPYC), summing to 45 s.", "Its runs, timed or not, include those on the perfect crystal, and the semilocal search for the defect's structures."]}}